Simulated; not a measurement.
{"formula": "CaIn2O4", "space_group": "Fd-3m", "property": "surface energy and band edges", "of": {"face": "(3 1 1)", "termination": "half a plane of In, with 3 O at 0.61 Å beneath it as cut"}, "method": {"name": "r²SCAN on a slab, with HSE06 for the band edges that are marked so", "program": "dft", "known_error": "In our tests on ten faces, ionisation energies were on average 0.4 eV off in HSE06 and 0.8 in r²SCAN, and up to 1.1 and 1.7 too low (MgO), and seven faces' affinities 0.3 and 0.4 eV off on average, and up to 0.9 and 1.2; the surface energy is untested."}, "notes": ["The band edges are the crystal's own, and leave out the face's states in the gap.", "The cut leaves half of one plane on each side, and a face that ends in a whole plane can have very different values.", "The cut breaks 12.6 In–O (2.20 Å) and 2.8 Ca–O (2.23 Å) bonds per nm², for the two new faces together.", "The slab is bare and stoichiometric. A learned potential (PET-OMat) chose its cut and starting positions, from which r²SCAN relaxed it, with its middle held. A reconstruction may have been missed.", "The remaining notes are on the crystal's structure and ground state.", "The gap in r²SCAN is typically 20 to 30% too narrow, by our tests."], "caution": "Some of these results are doubtful; see the notes after them.", "values": {"surface_energy_J_per_m2": 1.33, "ionisation_energy_eV": 5.85, "electron_affinity_eV": 3.2, "ionisation_energy_hse06_eV": 6.44, "electron_affinity_hse06_eV": 2.88, "gap_at_face_eV": 0.72, "filled_surface_states_above_valence_top_eV": 0.8, "empty_surface_states_below_conduction_bottom_eV": 1.12, "tensile_surface_stress_averaged_over_directions_N_per_m": 1.1, "outer_atoms_move_out_from_slab_middle_A": {"In": -0.41}}, "structure": {"origin_choice": 2, "cell": {"a": 9.28}, "sites": [["Ca", "8a", 0.125, 0.125, 0.125], ["In", "16d", 0.5, 0.5, 0.5], ["O", "32e", 0.264, 0.264, 0.264]], "relaxed_in": "r²SCAN", "starting_structure": "a calculated one from the Materials Project", "slab": {"atoms": 168, "thickness_A": 16.8, "surface_cell": {"a": 11.37, "b": 13.12, "gamma": 73.2}}}, "ground_state": {"method": "r²SCAN", "program": "dft", "energy_above_hull_meV_per_atom": 16, "magnetic_order": "none"}, "notes_on_the_results": {"notes": ["Relaxing forms new Ca–O bonds of 2.37 Å in place of severed ones.", "It moves O atoms by up to 1.2 Å, so the values are of a face that has rearranged, and may no longer end as it was cut.", "The remaining notes are on the crystal's structure and ground state.", "The crystal lies 16 meV per atom above another structure of this formula, one built by analogy with a form of SrIn₂O₄, in space group Pnma."]}, "run_times": {"this_property": ["The learned potential PET-OMat, first guess at the structure, which DFT may not use (14 atoms): 10 s on 4 vCPUs (Intel Xeon).", "The learned potential PET-OMat, screening and relaxations of candidate slabs, 4 runs (at most 128 atoms): from 76 s (1 face) to 11 min (7 faces) on 16 vCPUs (AMD EPYC), summing to 22 min.", "r²SCAN single point, 18 runs: from 16 s (84 atoms, 2 k-points, cell with vacuum) to 6.4 min (112 atoms, 30 k-points, cell with vacuum) on 16 vCPUs (AMD EPYC), summing to 37 min.", "r²SCAN single point, 5 runs (14 atoms): from 10 s (72 k-points) to 2.5 min (1,080 k-points) on 4 vCPUs (AMD EPYC), summing to 5.5 min.", "r²SCAN single point, 2 runs (28 atoms): 12 s (54 k-points) and 13 s (48 k-points) on 4 vCPUs.", "r²SCAN single point (84 atoms, 8 k-points, cell with vacuum): 4 s on one H100 GPU.", "r²SCAN single point, 3 runs: from 55 s (112 atoms, 9 k-points, cell with vacuum) to 59 s (28 atoms, 117 k-points) on 16 vCPUs, summing to 2.8 min.", "r²SCAN relaxation in a fixed cell, 2 runs (cell with vacuum): 61 s (84 atoms, 6 k-points, 4 steps) and 2.1 min (112 atoms, 4 k-points, 6 steps) on 16 vCPUs.", "r²SCAN relaxation in a fixed cell (84 atoms, 4 k-points, cell with vacuum, 5 steps): 98 s on 4 vCPUs (AMD EPYC 9R45).", "r²SCAN relaxation in a fixed cell, 3 runs (cell with vacuum): from 84 s (140 atoms, 4 k-points, 5 steps) to 2.7 min (168 atoms, 4 k-points, 6 steps) on 16 vCPUs (AMD EPYC), summing to 6.1 min.", "r²SCAN single point with band energies, 3 runs (cell with vacuum): from 3.9 min (140 atoms, 9 k-points, bands at 12 k-points) to 5.9 min (168 atoms, 9 k-points, bands at 14 k-points) on 16 vCPUs (AMD EPYC), summing to 15 min.", "r²SCAN single point with band energies (14 atoms, 4×4×4 k-mesh, bands at 1 k-point): 8 s on 4 vCPUs (AMD EPYC).", "HSE06 single point with band energies (14 atoms, 4×4×4 k-mesh, bands at 1 k-point): 23 s on 16 vCPUs (Intel Xeon).", "HSE06 single point, 3 runs (cell with vacuum): from 82 s (84 atoms, 2 k-points) to 6.6 min (112 atoms, 4 k-points) on 16 vCPUs (AMD EPYC), summing to 10 min.", "Together these used 26 vCPU-hours and 4 s of an H100.", "These runs were for 8 cuts of its faces together."]}}